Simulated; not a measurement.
{"formula": "CuAg8", "space_group": "P-31m", "property": "Bader charges", "method": {"name": "r²SCAN, with Bader's analysis of the density", "program": "our DFT code", "known_error": "In our tests on over 100 crystals, our DFT code's and VASP's mean charges of an element differed by 0.01 e in the median, and by about 0.3 e at most, in perchlorates, where our DFT code's match a calculation with all the electrons."}, "notes": ["A Bader charge is not an oxidation state: in a salt it's usually smaller, and in an alloy it also counts how the atoms share the space.", "Our own script averages the atoms' charges, and gives any maximum of the density on a bond between two like atoms of a non-metal or metalloid to those atoms.", "Electrons between the atoms, as in an electride, count as an atom's unless the density has a maximum there."], "caution": "The crystal's structure or ground state is in some doubt; see the notes after the results.", "values": {"mean_charges_e": {"Cu": 0.12, "Ag": -0.02}, "mean_basin_volumes_Å3": {"Cu": 13.7, "Ag": 17.1}}, "structure": {"cell": {"a": 4.971, "c": 7.016}, "sites": [["Cu", "1a", 0, 0, 0], ["Ag", "2c", "1/3", "2/3", 0], ["Ag", "6k", 0.329, 0, 0.3292]], "relaxed_in": "r²SCAN", "starting_structure": "a calculated one from the Open Quantum Materials Database"}, "ground_state": {"method": "r²SCAN", "program": "our DFT code", "energy_above_hull_meV_per_atom": 46, "magnetic_order": "none"}, "notes_on_the_results": {"notes": ["The remaining notes are on the crystal's structure and ground state.", "Another structure of this formula, one from OQMD in space group I4/mmm, lies 15 meV per atom below the crystal."]}, "run_times": {"this_property": ["Our DFT code, r²SCAN single point with Bader charges (9 atoms, 700 k-points): 39 s on 4 vCPUs (Intel Xeon)."]}}